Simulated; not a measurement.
{"formula": "YIr2B2", "space_group": "Fddd", "property": "electric field gradients and quadrupole couplings", "method": {"name": "r²SCAN", "program": "dft", "known_error": "These runs use's own PAW data, which differ from the ground state's."}, "notes": ["The gradients are for atoms at rest. Vzz is the tensor's principal value of largest size. A coupling is the size of eQVzz/h, for the isotope's tabulated quadrupole moment Q (Stone, IAEA, INDC(NDS)-0833, 2021).", "Spin–orbit coupling is left out, which can move the gradients at and beside Ir. In our tests it moved some heavy elements' by next to nothing, and Bi's in Bi₂Se₃ by over half."], "caution": "Some of these results are doubtful; see the notes after them.", "structure": {"origin_choice": 2, "cell": {"a": 5.776, "b": 9.294, "c": 10.849}, "sites": [["Y", "8a", 0.125, 0.125, 0.125], ["Ir", "16g", 0.125, 0.125, 0.4977], ["B", "16f", 0.125, 0.4447, 0.125]], "relaxed_in": "r²SCAN", "starting_structure": "a measured one from the Crystallography Open Database"}, "values": {"sites": {"Y": {"Vzz_1e21_V_per_m2": 9.3, "asymmetry": 0.05}, "Ir": {"Vzz_1e21_V_per_m2": 24.4, "asymmetry": 0.01, "Vzz_axis": "at 66° to its shortest bond (to B)", "isotope": "191Ir", "quadrupole_coupling_size_MHz": 482, "highest_NQR_line_MHz": 241}, "B": {"Vzz_1e21_V_per_m2": 1.37, "asymmetry": 0.88, "isotope": "11B", "quadrupole_coupling_size_MHz": 1.34, "highest_NQR_line_MHz": 0.753}}}, "ground_state": {"method": "r²SCAN", "program": "dft", "energy_above_hull_meV_per_atom": 0, "magnetic_order": "none"}, "notes_on_the_results": {"notes": ["Among the atoms of Ir, Vzz lies along 2 different directions.", "By Löwdin's projections in the DFT code, Ir's d orbitals hold 7.86 electrons, and dxy + dx²−y² − (dxz + dyz)/2 − dz² is −0.29, with z along the axis of Vzz. These counts move charge from anions to cations, so they compare only between sites with like neighbours, and to about 0.03 electron. A positive imbalance makes Vzz more positive, but uneven p orbitals, which aren't counted, often outweigh it.", "The gradient at Ir is less sure than the known error says.", "At Y and B, a coarser mesh of k-points may change the gradient by up to a quarter, or by 0.04 × 10²¹ V/m² where it is small.", "Where the asymmetry is near 1, Vzz's sign and axis say little."]}, "run_times": {"this_property": ["r²SCAN single point with electric field gradients (10 atoms, 2,880 k-points): 2.4 min on 4 vCPUs (Intel Xeon).", "r²SCAN single point with electric field gradients on a coarser k-mesh as a check (10 atoms, 1,372 k-points): 65 s on 4 vCPUs (Intel Xeon).", "r²SCAN single point (10 atoms, 9×9×9 k-mesh): 12 s on 4 vCPUs (AMD EPYC).", "Together these used 15 vCPU-minutes."]}}